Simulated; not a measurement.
{"formula": "YSc3Se6", "space_group": "P2_1/m", "property": "band gap", "method": {"name": "HSE06, without phonons or spin–orbit coupling, but for the values that name the coupling", "program": "dft", "known_error": "In our tests on 150 semiconductors to which it gave 1 to 4 eV, HSE06 missed the measured gap by 0.3 eV on average, and was up to about 1 eV too narrow in ionic ones."}, "notes": ["In our tests on 16 gaps under 4 eV, HSE06 with the coupling was 0.2 eV narrower than measured on average, and it can be 1 eV narrower in an ionic crystal."], "values": {"band_gap_eV": 1.17, "gap_type": "direct", "valence_top_at": "Γ", "conduction_bottom_at": "Γ", "least_direct_gap_eV": 1.17, "band_gap_with_spin_orbit_eV": 1.11}, "structure": {"cell": {"a": 11.561, "b": 3.909, "c": 11.381, "beta": 112.37}, "sites": [["Y", "2e", 0.0491, 0.25, 0.2056], ["Sc", "2e", 0.1662, 0.25, 0.5957], ["Sc", "2e", 0.437, 0.25, 0.338], ["Sc", "2e", 0.7058, 0.25, 0.9802], ["Se", "2e", 0.1064, 0.25, 0.9684], ["Se", "2e", 0.3923, 0.25, 0.5616], ["Se", "2e", 0.4534, 0.25, 0.113], ["Se", "2e", 0.7418, 0.25, 0.757], ["Se", "2e", 0.7911, 0.25, 0.2385], ["Se", "2e", 0.9264, 0.25, 0.5878]], "relaxed_in": "r²SCAN", "starting_structure": "a calculated one from the Alexandria database"}, "ground_state": {"method": "r²SCAN", "program": "dft", "energy_above_hull_meV_per_atom": 38, "band_gap_eV": 0.77, "magnetic_order": "none"}, "notes_on_the_results": {"notes": ["The gap with spin–orbit coupling is HSE06's, less the 0.06 eV that the coupling takes from the gap in r²SCAN on this structure."]}, "run_times": {"this_property": ["HSE06 single point with band energies (20 atoms, 48 k-points, bands at 2 k-points): 51 s on 32 vCPUs (AMD EPYC).", "r²SCAN+SOC single point with band energies (20 atoms, 40 k-points, with a search for the band edges over many further k-points): 35 s on 16 vCPUs (AMD EPYC).", "Together these used 37 vCPU-minutes.", "Of these, the runs added for a study of the band edges with spin–orbit coupling (methods run: r²SCAN+SOC) used 9.3 vCPU-minutes.", "A calculation may also rest on runs that weren't added for it."]}}